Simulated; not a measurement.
{"formula": "Nb5MoSn2", "space_group": "P-4m2", "property": "surface energy and work function", "of": {"face": "(0 0 1)", "terminations": ["Nb2Sn, with Mo at 1.31 Å beneath it as cut", "Nb, with Nb2Sn at 1.33 Å beneath it as cut"]}, "method": {"name": "r²SCAN on a slab", "program": "dft", "known_error": "In our r²SCAN tests, work functions were 0.2 eV too low on average and up to 0.7 (37 faces of 16 crystals), and five elements' mean surface energies within 21% of measurement; compounds' are untested."}, "notes": ["The surface stress is rough: in our test on one face of a metal, it went from 0.8 to 1.9 N/m with the mesh and the thickness.", "The cut breaks 29.0 Nb–Nb (3.22 to 3.25 Å), 21.7 Nb–Sn (2.94 to 2.95 Å) and 3.6 Nb–Mo (2.64 Å) bonds per nm², for the two new faces together.", "The slab's two sides differ, so its energy and stress are their means, and any pair of numbers is in the order of the terminations.", "The slab is bare and stoichiometric. A learned potential (PET-OMat) chose its cut and starting positions, from which r²SCAN relaxed it, with its middle held. A reconstruction may have been missed, and no other thickness was tried.", "The values leave out spin–orbit coupling."], "values": {"mean_surface_energy_J_per_m2": 2.21, "work_function_eV": [4.16, 3.55], "mean_tensile_surface_stress_averaged_over_directions_N_per_m": 2.1, "outer_atoms_move_out_from_slab_middle_A": [{"Sn": 0.13, "Nb": -0.2}, {"Nb": -0.2}]}, "structure": {"cell": {"a": 5.256, "c": 5.281}, "sites": [["Nb", "1a", 0, 0, 0], ["Nb", "4k", 0.2481, 0.5, 0.2517], ["Mo", "1d", 0, 0, 0.5], ["Sn", "2g", 0, 0.5, 0.7499]], "relaxed_in": "r²SCAN", "starting_structure": "a guess, made by putting other elements into another crystal's structure, and relaxing or resizing it with learned potentials", "slab": {"atoms": 24, "thickness_A": 15.8, "surface_cell": {"a": 5.26, "b": 5.26, "gamma": 90.0}}}, "ground_state": {"method": "r²SCAN", "program": "dft", "energy_above_hull_meV_per_atom": 0, "magnetic_order": "none"}, "notes_on_the_results": {"notes": ["Another cut of this face gives 2.13 J/m².", "Another cut of this face gives 2.17 J/m²."]}, "run_times": {"this_property": ["The learned potential PET-OMat, first guess at the structure, which DFT may not use (8 atoms): 10 s on 4 vCPUs (AMD EPYC).", "The learned potential PET-OMat, screening and relaxations of candidate slabs, 3 runs (at most 112 atoms): from 49 s (1 face) to 2.1 min (12 faces) on 16 vCPUs, summing to 4.0 min.", "r²SCAN relaxation in a fixed cell, 8 runs (cell with vacuum): from 28 s (24 atoms, 49 k-points, 6 steps) to 2.2 min (48 atoms, 28 k-points, 8 steps) on 16 vCPUs, summing to 7.6 min.", "r²SCAN single point, 11 runs: from 19 s (16 atoms, 832 k-points) to 3.5 min (48 atoms, 66 k-points, cell with vacuum) on 16 vCPUs, summing to 13 min.", "r²SCAN single point, 3 runs (8 atoms): from 41 s (1,573 k-points) to 1.9 min (1,584 k-points) on 4 vCPUs (Intel Xeon), summing to 3.9 min.", "Together these used 6.7 vCPU-hours.", "These runs were for 8 cuts of its faces together."]}}